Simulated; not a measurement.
{"formula": "Pd4PtCu7", "space_group": "P-3m1", "property": "orbital make-up of the electronic states", "method": {"name": "r²SCAN, with Löwdin's projections of the states", "program": "our DFT code", "known_error": "In our tests on 61 crystals, our DFT code and VASP agreed within 0.05 eV on a centre and 1 point on a share nine times in ten, but another choice of orbitals often changes a share by 10 to 60% of itself, and typically moves a centre by 0.1 eV, or by 0.3 for an early metal's d and 0.7 for a metal's p."}, "notes": ["Our DFT code projects the states on free atoms' orbitals, made orthogonal by Löwdin's method, and our own script averages over energy, so counts and shares are approximate.", "A shell's centre is the mean energy of the middle 80% of its filled states, over all its element's atoms, and its marks are the means around their 10% and 90% points. Its count includes its share of the bonds, so a formally empty shell has one too.", "Energies are from the Fermi level, and states are counted down to −12 eV. A shell may have gaps between its marks, so its centre is a mean and needn't be a level. Weight in a distant band can pull a mark far out, and the centre too.", "Densities of states are of both spins, and are converged to about 5%, except beside narrow peaks and in dips. Those at the Fermi level are averaged over about 0.1 eV, so beside a steep edge they take in its tail.", "The rest of the states lies in shells that aren't named, such as most elements' outer s, or in no orbital, as between the atoms. Most metals' empty p shells aren't projected on, so their neighbours' counts and shares take in part of that weight.", "These states are calculated without spin–orbit coupling, which would split Pt 5d."], "values": {"filled_shells": {"Pd 4d": {"electrons_per_atom": 9.4, "centre_eV": -2.89, "lower_mark_eV": -5.0, "upper_mark_eV": -0.8}, "Pt 5d": {"electrons_per_atom": 9.1, "centre_eV": -3.62, "lower_mark_eV": -6.2, "upper_mark_eV": -0.9}, "Cu 3d": {"electrons_per_atom": 9.8, "centre_eV": -2.48, "lower_mark_eV": -4.1, "upper_mark_eV": -1.2}}, "states_at_the_fermi_level_per_eV_per_atom": 0.42, "mean_states_per_eV_per_atom_in_ranges_from_the_fermi_level": {"−1.5 to 0 eV": 1.36, "−0.3 to 0 eV": 0.45, "0 to 0.3 eV": 0.35, "0 to 1.5 eV": 0.31}, "shares_at_the_fermi_level_percent": {"Pd 4d": 50, "Cu 3d": 14, "Pt 5d": 9, "the rest": 27}, "states_at_the_fermi_level_per_eV_per_atom_of_its_element": {"Pd 4d": 0.63, "Pt 5d": 0.47, "Cu 3d": 0.1}}, "structure": {"cell": {"a": 2.689, "c": 25.167}, "sites": [["Pd", "2d", "1/3", "2/3", 0.1696], ["Pd", "2d", "1/3", "2/3", 0.4157], ["Pt", "1a", 0, 0, 0], ["Cu", "1b", 0, 0, 0.5], ["Cu", "2c", 0, 0, 0.254], ["Cu", "2d", "1/3", "2/3", 0.6687], ["Cu", "2d", "1/3", "2/3", 0.9146]], "relaxed_in": "r²SCAN", "starting_structure": "a calculated one from the Alexandria database"}, "ground_state": {"method": "r²SCAN", "program": "our DFT code", "energy_above_hull_meV_per_atom": 56, "magnetic_order": "none"}, "notes_on_the_results": {"notes": ["Within 1.5 eV of the Fermi level the density of states, per eV and atom and averaged over about 0.1 eV, is highest (2.40) at −1.40 eV. Within 1.5 eV of the Fermi level it is lowest (0.28) at the upper end of that range."]}, "run_times": {"this_property": ["Our DFT code, r²SCAN single point with density of states (12 atoms, 675 k-points, 2,352-point k-mesh for the density of states): 54 s on 16 vCPUs (Intel Xeon)."]}}